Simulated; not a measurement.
{"formula": "CoGa2O4", "space_group": "Imma", "property": "relaxed structure and ground state", "method": {"name": "PBE", "program": "VASP 6.6.1", "in_general": "The crystal is relaxed with density functional theory in VASP, a plane-wave PAW code, using PBE, a GGA functional, with spin. DFT starts from a learned potential's guess (PET-MAD or PET-OMat) where that lies near the starting structure, and from the starting structure too where the guess goes far. A few collinear magnetic orders are tried wherever a moment survives, and the relaxation keeps the starting symmetry unless such an order lowers it. All this is at 0 K, for perfectly ordered crystals, without zero-point energy, spin–orbit coupling, a Hubbard U or long-range dispersion forces. VASP gives the energies, forces and stresses, and our own optimiser moves the atoms and the cell, with the stress corrected for the finite cutoff.", "caveats": ["The ground state's runs didn't search the filling of the open d or f shell, so a state of lower energy, perhaps with a gap, may have been missed.", "The real crystal is a cubic spinel with somewhat over half its Co on octahedral sites, mixed with Ga, and the rest on tetrahedral ones. This is an ordered model with all of it on octahedral sites, in Imma, whose a and b axes lie at 45° to the cube's."]}, "structure": {"cell": {"a": 5.838, "b": 6.007, "c": 8.482}, "sites": [["Co", "4c", 0.25, 0.25, 0.25], ["Ga", "4a", 0, 0, 0], ["Ga", "4e", 0, 0.25, 0.6346], ["O", "8h", 0, 0.0074, 0.2356], ["O", "8i", 0.2352, 0.25, 0.9993]], "relaxed_in": "PBE", "starting_structure": "a calculated one from the Alexandria database", "before_relaxation": {"space_group": "Imma", "cell": {"a": 5.86, "b": 6.003, "c": 8.452}, "sites": [["Co", "4c", 0.25, 0.25, 0.25], ["Ga", "4a", 0, 0, 0], ["Ga", "4e", 0, 0.25, 0.6348], ["O", "8h", 0, 0.0065, 0.2361], ["O", "8i", 0.2352, 0.25, 0.9984]]}}, "values": {"volume_Å3_per_atom": 10.62, "density_g_per_cm3": 5.86, "formation_energy_eV_per_atom": -1.473, "band_gap_eV": 0.0, "magnetic_order": "antiferromagnetic", "net_spin_moment_μB_per_formula_unit": 0.0, "largest_atomic_spin_moment_μB": 2.43}, "notes_on_the_results": {"notes": ["Relaxed CoGa₂O₄: space group Imma, 14 atoms in the primitive cell, 10.62 Å³ per atom, 5.86 g/cm³", "Neighbours: Co has 6 O (4 at 2.07 and 2 at 2.13 Å) [CoO₆ octahedron, angles 85 to 95°]. Ga1 has 6 O (2 at 2.00 and 4 at 2.04 Å) [GaO₆ octahedron, angles 85 to 95°]. Ga2 has 4 O (2 at 1.90 and 2 at 1.92 Å) [GaO₄ tetrahedron]. O1 has 2 Ga at 1.90 and 2.00 Å and 2 Co at 2.07 Å. O2 has 3 Ga (1 at 1.92 and 2 at 2.04 Å) and 1 Co at 2.13 Å. The shortest Co–Co distance is 2.92 Å, Co–Ga 2.98 Å and Ga–Ga 3.00 Å.", "Formation energy: −1.473 eV per atom, from ferromagnetic hcp Co (space group P6_3/mmc), α-Ga (space group Cmce) and O₂ molecules.", "Magnetism: antiferromagnetic, with no net moment. Spins are opposed in all of the Co–Co pairs at 2.92 Å. The spins form alternating (100) layers, 2.9 Å apart. The moments within atomic spheres, whose radii are about 0.4 of each atom's shortest bond and so grow with it, are Co ±2.43, O2 ±0.04 μB.", "This is the lowest state found from nine collinear starts. On the structure relaxed from parallel spins, rougher runs with fewer k-points give the states these energies in meV per Co, by the share of Co–Co pairs that are opposed: none at 2.89 Å and all at 5.21 Å, −14.8; none at 2.89 Å and half at 5.21 Å, −13.1; this order (all at 2.89 Å and none at 5.21 Å), −9.8; all at 2.89 Å and half at 5.21 Å, −6.1; parallel, 0. With each relaxed and with the full k-points, this state lies 14.2 meV per Co below parallel spins. The order that is lowest in the list ends 0.5 meV per Co above this one. The list leaves out further states, from +4.2 up.", "Band gap (PBE): none, or under 0.05 eV, as the valence and conduction bands touch or nearly do. The density of states at the Fermi level, averaged over about 0.1 eV, is 0.03 per eV per atom."]}, "run_times": {"this_calculation": ["The learned potential PET-OMat, first guess at the structure, which DFT may not use (14 atoms): 7 s on 4 vCPUs (AMD EPYC).", "VASP, PBE single point, 6 runs (14 atoms): from 43 s (5×5×5 k-mesh, light settings) to 3.4 min (300 k-points, spin-polarised) on 16 vCPUs, summing to 11 min.", "VASP, PBE single point, 9 runs (28 atoms, spin-polarised): from 3.2 min (64 k-points, light settings) to 14 min (192 k-points) on 32 vCPUs, summing to 53 min.", "The learned potential PET-OMat, finite-difference Hessian to precondition DFT's relaxation, 6 runs: from 8 s (14 atoms) to 13 s (28 atoms) on 4 vCPUs (AMD EPYC), summing to 64 s.", "VASP, PBE relaxation, 3 runs (14 atoms): from 3.6 min (5×5×5 k-mesh, 5 steps) to 9.0 min (300 k-points, spin-polarised, 2 steps) on 16 vCPUs (AMD EPYC), summing to 16 min.", "VASP, PBE relaxation, 3 runs (28 atoms, spin-polarised): from 10 min (72 k-points, 2 steps) to 39 min (72 k-points, 4 steps) on 32 vCPUs (AMD EPYC), summing to 70 min.", "VASP, PBE single point with band energies (28 atoms, 192 k-points, bands at 388 k-points, spin-polarised): 89 min on 32 vCPUs (AMD EPYC).", "Together these used 120 vCPU-hours."]}}